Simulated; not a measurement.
{"formula": "Cu2Al2TeSe3", "space_group": "C2", "property": "point defect", "of": {"defect": "F on Se's site", "site": ["Se", "4c", 0.25, 0.2647, 0.746]}, "method": {"name": "r²SCAN supercell at one k-point, searched from several starting structures in PBEsol, corrected for its size, and set against HSE06's band edges", "program": "VASP 6.6.1, with our DFT code for the band edges and the permittivity, and pydefect 0.10.1 for the correction", "known_error": "Twenty donors' levels were 0.15 eV from measured ones on average, but the seven deeper than 0.1 eV were 0.4 off and the worst 1.4; formation energies were 0.5 eV off for Schottky and Frenkel pairs, nearly all in halides, and a like calculation of neutral oxygen vacancies was 0.8 eV off."}, "notes": ["Charges from +1 to −1 were calculated, in a supercell of 48 atoms whose images lie 10.7 Å apart. There, at one mean-value k-point, away from Γ, VASP relaxed twelve defect structures with PBEsol, and then, with r²SCAN, the best at each charge that the defect held. A relaxation stops, often at its first step in the second functional, once it is predicted to gain under 4 meV more in the first or 8 meV in the second, and that gain is counted. One that runs out of steps may have up to 50 meV left. The size correction (after Kumagai and Oba) uses a static permittivity of 9.1 to 9.6 by axis. Of two sites it is on the one that is lowest at a charge of +1, by 0.11 eV in PBEsol. Its other charges were started only there, and on another site its levels may differ.", "F₂ is taken as no richer than at 1000 K and 1 bar, and all else is at 0 K.", "Only the nearest neighbours are listed, so longer bonds may be left out.", "The remaining notes are on the crystal's structure and ground state.", "r²SCAN puts Cu's and Ag's filled d levels too high, so such a compound's gap is typically 0.6 to 1.1 eV too narrow, and can close."], "values": {"host_band_gap_eV": 2.09, "stable_charges": [1, -1], "transition_levels": [{"charges": "+1/-1", "above_valence_band_eV": 1.5, "below_conduction_band_eV": 0.59}], "formation_energy_with_fermi_level_at_valence_band_top_eV": {"+1": 1.12, "0": 2.73, "-1": 4.12}, "formation_energy_with_fermi_level_in_mid_gap_eV": 2.16, "growth_for_these_energies": {"favours_the_defect": "most", "chemical_potentials_from_elements_at_0_K_eV": {"F": -4.81, "Se": -0.98}, "in_equilibrium_with": ["the phases into which the crystal would decompose, in its place", "elemental Cu", "solid CuAlSe₂ from the Materials Project", "solid CuAlTe₂ from the Materials Project", "solid AlF₃ from the Materials Project", "solid Al₂TeSe₂ (structure by analogy)"]}, "capture_of_a_carrier": {"charge_before": -1, "captures": "hole", "zero_phonon_line_eV": 1.38, "relaxation_energy_eV": 0.3, "mean_phonon_energy_meV": 24, "huang_rhys_factor": 12.7, "classical_barrier_to_nonradiative_capture_eV": 0.97, "emission_peak_if_radiative_eV": 1.08, "emission_width_at_300_K_eV": 0.3}}, "structure": {"cell": {"a": 12.59, "b": 5.707, "c": 5.71, "beta": 116.33}, "sites": [["Cu", "4c", 0.1308, 0, 0.8678], ["Al", "4c", 0.1294, 0.5241, 0.3908], ["Te", "2a", 0, 0.2559, 0], ["Se", "2b", 0, 0.7636, 0.5], ["Se", "4c", 0.25, 0.2647, 0.746]], "relaxed_in": "r²SCAN", "starting_structure": "a calculated one from the Open Quantum Materials Database"}, "ground_state": {"method": "r²SCAN", "program": "our DFT code", "energy_above_hull_meV_per_atom": 16, "magnetic_order": "none"}, "notes_on_the_results": {"notes": ["Aligned by the mean electrostatic potential, HSE06's valence-band top lies 0.64 eV below r²SCAN's, and its conduction-band bottom 0.06 eV above r²SCAN's, whose gap is 1.39 eV with the supercell's settings. These values leave out spin–orbit coupling, which narrows the ground state's gap by 0.04 eV. Unless it is said below, a deep level stays put while those edges move, so its depth changes by that edge's shift.", "The level (+1/−1) takes more than one electron at once (negative U), and there the charge 0 lies 0.12 eV higher.", "At a charge of +1, it has 2 Al at 1.87 Å, where Se had 2 Al at 2.42 Å and 2 Cu at 2.44 Å (of which 2 Cu are now 3.92 Å away), and lies 1.1 Å off the site, and 2 Cu atoms have moved 0.7 Å away from the defect's site. At a charge of −1, it has 1 Al at 1.69 Å, where Se had 2 Al at 2.42 Å and 2 Cu at 2.44 Å (of which 2 Cu are now 3.15 Å away and 1 Al is now 2.68 Å away), and lies 1.0 Å off the site, and one Cu atom has moved 1.4 Å off its site.", "These energies put the crystal 16 meV per atom above its competing phases of other formulas, which is within the functional's error, so it is taken as level with them, which narrows the chemical potentials' range or fixes them.", "At a charge of −1 the defect can capture a hole from the valence-band top, which frees 1.38 eV. The atoms then move, by 5.8 amu^½ Å in mass-weighted distance, and give 0.30 eV to phonons, so the emission peaks at 1.08 eV. Of that relaxation, 0.05 eV is the correction for the cell's size, mostly for the ions' polarisation beyond it. The motion and its forces are only those within the cell. By the forces that set off that motion, the phonons' mean energy is 24 meV, and so the Huang–Rhys factor is 13. That makes the band 0.20 eV wide at half its height in the cold, and 0.30 eV at 300 K. The two states' parabolas cross 0.97 eV up, which is the classical barrier to capture without light. Any error in HSE06's gap passes into these energies. This capture is at the level (0/−1), 1.38 eV above the valence-band top and 0.71 eV below the conduction-band bottom. That isn't among the levels above, since the state at a charge of 0 misses being stable by 0.12 eV where it comes nearest. In that state, with one unpaired electron and 52% of the atoms' spin on one Cu, one Al and one Se, it has 2 Al at 1.77 to 2.01 Å, where Se had 2 Al at 2.42 Å and 2 Cu at 2.44 Å (of which 2 Cu are now 3.17 to 3.78 Å away), and lies 1.1 Å off the site, and one Cu atom has moved 1.6 Å off its site. Stiff modes rule the phonons' mean energy, so the Huang–Rhys factor is a lower bound. In our tests in GaN, this method's emission peaks were 0.15 to 0.9 eV too low."]}, "run_times": {"this_property": ["Our DFT code, r²SCAN single point (8 atoms, 48 k-points): 7 s on 4 vCPUs (Intel Xeon 6975P-C).", "Our DFT code, HSE06 single point with band energies (8 atoms, 75 k-points, bands at 2 k-points): 97 s on 16 vCPUs (AMD EPYC).", "Our DFT code, r²SCAN single point with band energies (8 atoms, 5×5×5 k-mesh, bands at 4 k-points): 20 s on 4 vCPUs (AMD EPYC).", "Our DFT code, r²SCAN DFPT Γ-point phonons, permittivity and Born charges with their ground state (8 atoms, 128 k-points, further k-points of its own for the field's response): 79 s on 16 vCPUs (AMD EPYC).", "pydefect, finite-size charge corrections, 14 runs: 2 to 3 s each on 4 vCPUs (AMD EPYC), summing to 35 s.", "Its runs, timed or not, include those on the perfect crystal, and any on an element, but not those behind its hull of competing phases."]}}